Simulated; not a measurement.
{"formula": "ScAsO4", "space_group": "I4_1/amd", "property": "point defect", "of": {"defect": "Mo on As's site"}, "method": {"name": "DD-RSH-CAM supercell at one k-point, with the atoms held where r²SCAN left them after a search in PBEsol, and corrected for its size", "program": "VASP 6.6.1, with our DFT code for the band gap and the permittivities, and pydefect 0.10.1 for the correction", "known_error": "Seventeen donors' levels were 0.19 eV from measured ones on average, but the six deeper than 0.1 eV were 0.4 off and the worst 1.7."}, "notes": ["Charges from +1 to −3 were calculated, in a supercell of 72 atoms whose images lie 9.5 Å apart. There, at one mean-value k-point, away from Γ, VASP relaxed 19 defect structures with PBEsol, and then, with r²SCAN, the best at each charge that the defect held. A relaxation stops, often at its first step in the second functional, once it is predicted to gain under 4 meV more in the first or 8 meV in the second, and that gain is counted. One that runs out of steps may have up to 50 meV left. The size correction (after Kumagai and Oba) uses a static permittivity of 11.9 to 14.4 by axis.", "Where Mo has a partly filled d or f shell, its levels are less sure, since its structures and spins come from semilocal functionals, and a hybrid too can misplace such a shell.", "Each charge's spin was chosen at a k-point that splits degenerate levels, and in PBEsol unless another came close there, so a higher one may be the true one. Only the nearest neighbours are listed, so longer bonds may be left out.", "In our tests on nine oxides of Zn, Cd or main-group metals, DD-RSH-CAM's gap was always wider than the measured one, by 0.7 eV on average. So this gap may be too wide, and levels may lie nearer one edge or both than is given.", "The remaining notes are on the crystal's structure and ground state.", "The gap in r²SCAN is typically 20 to 30% too narrow, by our tests."], "caution": "Some of these results are doubtful; see the notes after them.", "structure": {"origin_choice": 2, "cell": {"a": 6.725, "c": 6.119}, "sites": [["Sc", "4a", 0, 0.75, 0.125], ["As", "4b", 0, 0.25, 0.375], ["O", "16h", 0, 0.0631, 0.1918]], "relaxed_in": "r²SCAN", "starting_structure": "a calculated one from the Materials Project"}, "values": {"host_band_gap_eV": 7.68, "stable_charges": null, "transition_levels": [{"charges": "+1/0", "above_valence_band_eV": 4.98, "below_conduction_band_eV": 2.7}, {"charges": "0/-3", "above_valence_band_eV": null, "below_conduction_band_eV": null}]}, "ground_state": {"method": "r²SCAN", "program": "our DFT code", "energy_above_hull_meV_per_atom": 0, "magnetic_order": "none"}, "notes_on_the_results": {"notes": ["VASP then ran DD-RSH-CAM on five of the defect's structures and on the perfect cell, with the atoms held. Those are the states that were stable in r²SCAN or might become so, with any other spin that lay lowest in PBEsol but that neither of the two could hold, and the hybrid hasn't tested any other charge. The valence-band top is the perfect cell's highest level, moved by r²SCAN's step from its k-point to the true top, and the gap of 7.7 eV is DD-RSH-CAM's by our DFT code. DD-RSH-CAM's share of exact exchange falls from 100% at short range to 26% at long range, which is the inverse of the crystal's electronic permittivity, and is half way between at 0.3 Å.", "The study in r²SCAN has these doubts. The closed shell at a charge of −1 came out unstable beside a stable open one, from whose structure it wasn't started. So a lower form or spin of it may have been missed, and its energy and levels aren't settled. The hybrid ran only on its structures, so a level beside a charge of −1 isn't settled here either.", "As the Fermi level rises through the gap, the defect's charge seems to go from +1 to 0, then −3. (+1/0) lies 4.98 eV above the valence-band top and 2.70 eV below the conduction-band bottom. (0/−3) isn't settled, and came out 6.40 eV above the valence-band top and 1.28 eV below the conduction-band bottom. It takes more than one electron at once (negative U), and there the charge −1 lies 1.18 eV higher and −2 lies 0.11 eV higher.", "Counting from the valence-band top, the study from r²SCAN's energies, in HSE06's gap of 6.0 eV, has (+1/0) at 4.26 eV; (0/−2) at 5.01 eV; (−2/−3) at 5.41 eV. That puts (+1/0) 1.74 eV, (0/−2) 0.99 eV and (−2/−3) 0.59 eV below HSE06's conduction-band bottom. Not all of that study's levels are settled.", "At a charge of +1, it has 4 O at 1.76 Å, where As had 4 O at 1.68 Å. At a charge of 0, with one unpaired electron and 86% of the atoms' spin on one Mo, it has 4 O at 1.82 Å, where As had 4 O at 1.68 Å. At a charge of −3, with two unpaired electrons and 87% of the atoms' spin on one Mo, it has 4 O at 1.86 to 2.01 Å, where As had 4 O at 1.68 Å, and lies 0.4 Å off the site.", "At a charge of −3, DD-RSH-CAM leaves a force of 1.0 eV/Å, net of any in the perfect cell, on an atom, so that state might gain up to some tenths of an eV by relaxing."]}, "run_times": {"this_property": ["Our DFT code, r²SCAN DFPT permittivity and Born charges with their ground state (12 atoms, 4×4×4 k-mesh, further k-points of its own for the field's response): 18 s on 4 vCPUs (AMD EPYC).", "Our DFT code, RPA@r²SCAN dielectric matrix at one q-point with its ground state (12 atoms, 4 k-points, 1,242 empty bands, 150 eV screening cutoff): 17 s on 16 vCPUs (AMD EPYC).", "Our DFT code, DD-RSH-CAM single point (12 atoms, 32 k-points): 13 s on 16 vCPUs (AMD EPYC).", "Our DFT code, DD-RSH-CAM's screened stand-in single point with band energies (12 atoms, 32 k-points, bands at 1 k-point): 22 s on 16 vCPUs (AMD EPYC).", "Our DFT code, r²SCAN single point (12 atoms, 4×4×4 k-mesh): 9 s on 4 vCPUs (Intel Xeon Platinum 8488C).", "Our DFT code, HSE06 single point with band energies (12 atoms, 32 k-points, bands at 1 k-point): 15 s on 16 vCPUs (AMD EPYC).", "Our DFT code, r²SCAN single point with band energies (12 atoms, 5×5×5 k-mesh, bands at 4 k-points): 7 s on 4 vCPUs (AMD EPYC).", "Our DFT code, r²SCAN DFPT Γ-point phonons, permittivity and Born charges with their ground state (12 atoms, 4×4×4 k-mesh, further k-points of its own for the field's response): 42 s on 4 vCPUs (Intel Xeon 6975P-C).", "pydefect, finite-size charge corrections, 24 runs: 2 to 3 s each on 4 vCPUs, summing to 52 s.", "Its runs, timed or not, include those on the perfect crystal, and the semilocal search for the defect's structures."]}}